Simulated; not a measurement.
{"formula": "Mg6PdSn", "space_group": "P4/mmm", "property": "optical response and colour of a metal", "method": {"name": "r²SCAN", "program": "dft", "known_error": "In our tests on 21 metals, its reflectance near 633 nm missed the measured one by 4 percentage points in the median, but by 19 to 28 in copper, TiN and AuAl₂, and in an earlier test by 38 in VN."}, "notes": ["The spectrum is that of independent particles, without local fields or spin–orbit coupling. The free electrons' damping isn't calculated, but taken as 0.1 eV. The transitions between bands are smeared by 0.1 eV, and their lifetimes, which would smooth peaks and dips, are left out.", "A reflectance is a flat surface's at normal incidence, and the colour is that of its mirror reflection in daylight. They and ε are means over polarisations. The film is free-standing and has that mean ε, and the sunlight is AM1.5G. The sphere is far smaller than the wavelength, and a value for a range is a mean over photon energy. The dip is the lowest clear local minimum from 390 to 750 nm, and its place is only rough.", "The lowest plasmon is taken as the first energy at which ε₁ rises through zero with an ε₂ under 2, or under 5 if that zero is sharp. The strongest peak of energy loss can lie far higher. Over 8 eV ε₁ often grazes zero, so the plasmon can be many eV wide, and another zero could have counted. Its energy hasn't been tested against measurement."], "structure": {"cell": {"a": 4.325, "c": 8.592}, "sites": [["Mg", "1a", 0, 0, 0], ["Mg", "1b", 0, 0, 0.5], ["Mg", "4i", 0, 0.5, 0.2306], ["Pd", "1c", 0.5, 0.5, 0], ["Sn", "1d", 0.5, 0.5, 0.5]], "relaxed_in": "r²SCAN", "starting_structure": "a calculated one from the Alexandria database"}, "values": {"unscreened_plasma_energy_of_free_electrons_eV": 6.04, "least_unscreened_plasma_energy_over_polarisations_eV": 5.81, "polarisation_of_plasmon_and_onset": "along c", "lowest_plasmon_eV": 12.83, "interband_onset_eV": null, "reflectance_percent": {"450 nm": 73, "550 nm": 70, "633 nm": 75, "650 nm": 75}, "permittivity_at_633_nm": {"ε1": -20, "ε2": 22}, "dip_in_reflectance": {"wavelength_nm": 530, "reflectance_percent": 69}, "interband_ε2": {"0.5 eV": 119, "0.75 eV": 52, "1 eV": 42, "1.25 eV": 28, "1.5 eV": 31, "2 eV": 20, "3 eV": 9.1, "5 eV": 2.5}, "plasmonic_quality_−ε1/ε2_at_633_nm": 0.91, "colour_CIELAB": {"L*": 88, "a*": 3, "b*": -1, "C*": 3}, "sunlight_absorbed_by_an_opaque_piece_percent": 25, "daylight_through_a_10_nm_film_percent": 20, "width_of_hyperbolic_range_eV": 0.0, "absorption_of_a_small_sphere_in_water_um2_per_um3": {"400 to 700 nm": 12, "700 to 1350 nm": 3.4}, "mean_interband_ε2_from_800_to_2500_nm": 48}, "ground_state": {"method": "r²SCAN", "program": "dft", "energy_above_hull_meV_per_atom": 80, "magnetic_order": "none"}, "notes_on_the_results": {"notes": ["The free electrons' plasma energy is 6.04 eV (5.8 across c and 6.5 along c). The plasmon is given for light polarised along c, where the crystal conducts best. With the transitions between bands, the lowest plasmon lies at 12.83 eV, where that polarisation's ε₁ rises through zero and ε₂, with the free electrons' part, is 0.33.", "Up to 8 eV, the mean ε₂ of the transitions between bands has a local peak of 121 at 0.5 eV. For light polarised along c, the ε₂ of the transitions between bands is already over 1 at 0.3 eV, the lowest energy that is looked at, so no onset is given. A clear window, in which it stays under 1 just above the plasmon, is looked for only where the plasmon lies under 5 eV.", "The absorption of a small sphere of it in water has no strong, clear peak between 0.5 and 5 eV, but rises to 154 μm² per μm³ by 5 eV. The sphere's plasmon needs ε₁ near −3.5 and a small ε₂."]}, "run_times": {"this_property": ["r²SCAN single point with independent-particle optics (8 atoms, 384 k-points, 192-point k-mesh for the optics, 101 bands, k·p interpolation between the k-points): 54 s on 4 vCPUs (AMD EPYC)."]}}